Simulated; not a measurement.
{"formula": "BaIr6Al12", "space_group": "R-3m", "property": "relaxed structure and formation energy", "method": {"name": "r²SCAN", "program": "our DFT code", "known_error": "On alloys and other crystals with few anions or none in our tests, it missed measured formation enthalpies by 0.05 eV per atom and volumes by 1.5% on average. Its competing phases and elements may have used any of our builds. Put on one zero, their energies agreed within 0.13 meV per atom in nine of ten, but about one magnetic run in fifty ended in another state."}, "notes": ["A learned potential took the relaxation's first steps, and DFT finished it. No distortion of lower symmetry was looked for, except any that an order of spins or orbitals brings, so the crystal may be unstable against one.", "The values with spin–orbit coupling rest on a further run, with no atom moved. All the others leave it out. In our tests on six compounds, our DFT code and VASP differed by 0.01 eV per atom on average in the coupling's effect on the formation energy.", "The hull is built from a list of measured and predicted phases of these elements, in the same method. Most of those were relaxed by a learned potential and then loosely by DFT, which in a few left the potential's cell as it was.", "In our tests the cohesive energies of 22 transition metals missed by 0.4 eV per atom on average, and a compound carries its elements' errors in proportion.", "The states at the Fermi level are averaged over about 0.1 eV.", "A label such as Al1 counts that element's sites, in the structure's order.", "The formation energy is relative to bcc Ba, fcc Ir and fcc Al.", "Our list of phases has no other structure of this formula, so none was compared."], "values": {"formation_energy_eV_per_atom": -0.808, "energy_above_hull_meV_per_atom": 32, "cohesive_energy_eV_per_atom": 5.43, "band_gap_eV": 0.0, "states_at_fermi_level_per_eV_per_atom": 0.28, "unenhanced_sommerfeld_coefficient_mJ_per_K2_per_mol_of_atoms": 0.67, "density_g_per_cm3": 8.21, "volume_Å3_per_atom": 17.18, "magnetic_order": "none", "formation_energy_with_spin_orbit_eV_per_atom": -0.795, "band_gap_with_spin_orbit_eV": 0.0, "states_at_fermi_level_with_spin_orbit_per_eV_per_atom": 0.29, "dimensions_of_bonding": 3, "is_polar": false, "nearest_neighbours_Å": {"Ir–Al": 2.47, "Ba–Al": 3.37}, "neighbours": {"Ba": "18 Al (6 at 3.37 and 12 at 3.87 Å)", "Ir": "8 Al (7 at 2.47 to 2.56 and 1 at 2.98 Å)", "Al1": "4 Ir (2 at 2.53 and 2 at 2.56 Å), 7 Al at 2.74 to 3.24 Å and 2 Ba at 3.87 Å", "Al2": "4 Ir (1 at 2.47, 2 at 2.50 and 1 at 2.98 Å), 3 Al (2 at 2.74 and 1 at 2.83 Å) and 1 Ba at 3.37 Å [4 more Al at 3.24 to 3.29 Å]"}, "shortest_distances_of_other_pairs_Å": {"Ir–Ir": 3.18, "Ba–Ir": 3.97}, "lowest_mixture_of_other_formulas": [{"formula": "IrAl2", "space_group": "Cmcm", "share_of_atoms": 0.474, "formation_energy_eV_per_atom": -0.881, "structure_is_by_analogy": true}, {"formula": "BaIr2Al5", "space_group": "Immm", "share_of_atoms": 0.421, "formation_energy_eV_per_atom": -0.744, "structure_is_from": "Alexandria"}, {"formula": "IrAl", "space_group": "Pm-3m", "share_of_atoms": 0.105, "formation_energy_eV_per_atom": -1.037, "structure_is_from": "the Materials Project"}], "energy_above_that_mixture_meV_per_atom": 32}, "structure": {"cell": {"a": 11.493, "c": 8.56}, "sites": [["Ba", "3a", 0, 0, 0], ["Ir", "18h", 0.1362, 0.8638, 0.5973], ["Al", "18g", 0.379, 0, 0.5], ["Al", "18h", 0.0956, 0.9044, 0.3248]], "relaxed_in": "r²SCAN", "before_relaxation": {"source": "a calculated one from the Alexandria database", "space_group": "R-3m", "cell": {"a": 11.556, "c": 8.618}, "sites": [["Ba", "3a", 0, 0, 0], ["Ir", "18h", 0.1365, 0.8635, 0.5962], ["Al", "18g", 0.3796, 0, 0.5], ["Al", "18h", 0.0951, 0.9049, 0.323]]}}, "notes_on_the_results": {"notes": ["The relaxed crystal is itself among the listed phases, one from Alexandria.", "No lower state came from starting with parallel spins."]}, "run_times": {"relaxation_and_ground_state": ["The learned potential PET-MAD, first guess at the structure, which DFT may not use (19 atoms): 16 s on 4 vCPUs (AMD EPYC).", "Our DFT code, r²SCAN single point, 2 runs (19 atoms): 11 s (100 k-points, light settings) and 18 s (28 k-points, spin-polarised) on 4 vCPUs (AMD EPYC).", "Our DFT code, r²SCAN single point, 3 runs (19 atoms): from 8 s (100 k-points, spin-polarised, light settings) to 9 s (7×7×7 k-mesh) on 16 vCPUs (AMD EPYC), summing to 25 s.", "Our DFT code, r²SCAN relaxation, 2 runs (19 atoms): 10 s (5×5×5 k-mesh, 5 steps) and 10 s (7×7×7 k-mesh, 3 steps) on 16 vCPUs (AMD EPYC).", "Our DFT code, r²SCAN single point with band energies (19 atoms, 175 k-points, bands at 103 k-points): 16 s on 16 vCPUs (AMD EPYC).", "Our DFT code, r²SCAN single point with density of states (19 atoms, 4×4×4 k-mesh, 8×8×8 k-mesh for the density of states): 13 s on 16 vCPUs (AMD EPYC).", "Our DFT code, r²SCAN+SOC single point with density of states (19 atoms, 4×4×4 k-mesh, 8×8×8 k-mesh for the density of states): 35 s on 16 vCPUs (AMD EPYC).", "Together these used 32 vCPU-minutes."]}}